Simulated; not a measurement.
{"series": "On LaCl₃(10-10), one La atom takes one Me₂amd after another", "what_changes": "their number", "about": "These values are gathered from the members' own records, and the series may have further members that aren't given here. A pair of members is compared in the methods that have both. The methods disagree on it if two put it in opposite orders, each by more than any stated margin, and it's otherwise too close to tell if one is within that margin. Signs are counted likewise. A percentage is null where the mean size is within the margin. Agreement between methods doesn't show that they're right.", "quantities": [{"quantity": "the energy to take up the last ligand from its acid, in eV", "methods_and_checks": ["A model of a step in thermal atomic layer etching. Materials and reagents are varied systematically, so this pair needn't be a known or workable etch. Each value is the energy of its equation's right side less the left, so a large positive one is a very unfavourable step. What isn't in square brackets is a gas. Each gas is the one written molecule, though some would condense or form dimers, as those of Al and Ga do strongly. Plane-wave PAW DFT, with no zero-point terms. Learned potentials proposed the structures, r²SCAN+rVV10 converged them, and any other method is a single point on those. RPBE has no dispersion term, so can put a state that dispersion binds, as it does a large adsorbed molecule, far too high. This sort missed our check against the temperatures at which chlorosilanes and TiCl₄ begin to etch fluoride powders, which tests only an order. Over 17 cases, the energy of an atom's whole removal from one flat face in r²SCAN+rVV10 put 28 of 38 like pairs (74%) in the measured order, where the mark was 75% and chance gives 50%. Those cases rest on seven slabs, and no other ligand or sort of surface was tested. With two or more ligands on the atom, one search alone can miss a far lower form. "], "members": [{"member": "1", "note": "[surface] + H(Me₂amd) → [La with 1 Me₂amd] + HCl. Me₂amd is N,N'-dimethylacetamidinate.", "r²SCAN+rVV10": 0.53, "HSE06-D3(BJ)": 0.52, "rev-vdW-DF2": 0.49, "RPBE": 1.12, "ωB97M-V": 0.46}, {"member": "2", "note": "[La with 1 Me₂amd] + H(Me₂amd) → [La with 2 Me₂amd] + HCl. With 2 Me₂amd, a ligand is mainly bonded to a neighbouring La atom. Me₂amd is N,N'-dimethylacetamidinate.", "r²SCAN+rVV10": 0.53, "HSE06-D3(BJ)": 0.49, "rev-vdW-DF2": 0.47, "RPBE": 1.24, "ωB97M-V": 0.52}, {"member": "3", "note": "No reliable value was found."}], "agreement": {"margin": 0.03, "all methods but RPBE": {"on_each_member's_sign": {"agree": 2, "disagree": 0}, "on_each_pair's_order": {"agree": 0, "disagree": 0, "too_close_to_tell": 1}}, "all methods": {"on_each_member's_sign": {"agree": 2, "disagree": 0}, "on_each_pair's_order": {"agree": 0, "disagree": 0, "too_close_to_tell": 1}}, "HSE06-D3(BJ) against r²SCAN+rVV10": {"on_each_member's_sign": {"agree": 2, "disagree": 0}, "on_each_pair's_order": {"agree": 0, "disagree": 0, "too_close_to_tell": 1}, "mean_difference": -0.025, "mean_absolute_difference_as_percent_of_the_mean_size": 4.7, "mean_absolute_difference_in_changes_between_members_as_percent_of_their_mean_size": null}, "rev-vdW-DF2 against r²SCAN+rVV10": {"on_each_member's_sign": {"agree": 2, "disagree": 0}, "on_each_pair's_order": {"agree": 0, "disagree": 0, "too_close_to_tell": 1}, "mean_difference": -0.05, "mean_absolute_difference_as_percent_of_the_mean_size": 9.4, "mean_absolute_difference_in_changes_between_members_as_percent_of_their_mean_size": null}, "ωB97M-V against r²SCAN+rVV10": {"on_each_member's_sign": {"agree": 2, "disagree": 0}, "on_each_pair's_order": {"agree": 0, "disagree": 0, "too_close_to_tell": 1}, "mean_difference": -0.04, "mean_absolute_difference_as_percent_of_the_mean_size": 7.5, "mean_absolute_difference_in_changes_between_members_as_percent_of_their_mean_size": null}, "RPBE against r²SCAN+rVV10": {"on_each_member's_sign": {"agree": 2, "disagree": 0}, "on_each_pair's_order": {"agree": 0, "disagree": 0, "too_close_to_tell": 1}, "mean_difference": 0.65, "mean_absolute_difference_as_percent_of_the_mean_size": 122.6, "mean_absolute_difference_in_changes_between_members_as_percent_of_their_mean_size": null}}}, {"quantity": "the energy for the atom to leave with its ligands, in eV", "methods_and_checks": ["A model of a step in thermal atomic layer etching. Materials and reagents are varied systematically, so this pair needn't be a known or workable etch. Each value is the energy of its equation's right side less the left, so a large positive one is a very unfavourable step. What isn't in square brackets is a gas. Each gas is the one written molecule, though some would condense or form dimers, as those of Al and Ga do strongly. Plane-wave PAW DFT, with no zero-point terms. Learned potentials proposed the structures, r²SCAN+rVV10 converged them, and any other method is a single point on those. RPBE has no dispersion term, so can put a state that dispersion binds, as it does a large adsorbed molecule, far too high. This sort missed our check against the temperatures at which chlorosilanes and TiCl₄ begin to etch fluoride powders, which tests only an order. Over 17 cases, the energy of an atom's whole removal from one flat face in r²SCAN+rVV10 put 28 of 38 like pairs (74%) in the measured order, where the mark was 75% and chance gives 50%. Those cases rest on seven slabs, and no other ligand or sort of surface was tested. With two or more ligands on the atom, one search alone can miss a far lower form. "], "members": [{"member": "1", "note": "[La with 1 Me₂amd] → [vacancy] + LaCl₂(Me₂amd).", "r²SCAN+rVV10": 4.56, "HSE06-D3(BJ)": 4.7, "rev-vdW-DF2": 4.14, "RPBE": 1.37, "ωB97M-V": 5.08}, {"member": "2", "note": "[La with 2 Me₂amd] → [vacancy] + LaCl(Me₂amd)₂. With 2 Me₂amd, a ligand is mainly bonded to a neighbouring La atom.", "r²SCAN+rVV10": 4.63, "HSE06-D3(BJ)": 4.79, "rev-vdW-DF2": 4.21, "RPBE": 0.87, "ωB97M-V": 5.13}, {"member": "3", "note": "No reliable value was found."}], "agreement": {"margin": 0.03, "all methods but RPBE": {"on_each_member's_sign": {"agree": 2, "disagree": 0}, "on_each_pair's_order": {"agree": 1, "disagree": 0}}, "all methods": {"on_each_member's_sign": {"agree": 2, "disagree": 0}, "on_each_pair's_order": {"agree": 0, "disagree": 1}}, "HSE06-D3(BJ) against r²SCAN+rVV10": {"on_each_member's_sign": {"agree": 2, "disagree": 0}, "on_each_pair's_order": {"agree": 1, "disagree": 0}, "mean_difference": 0.15, "mean_absolute_difference_as_percent_of_the_mean_size": 3.3, "mean_absolute_difference_in_changes_between_members_as_percent_of_their_mean_size": 28.6}, "rev-vdW-DF2 against r²SCAN+rVV10": {"on_each_member's_sign": {"agree": 2, "disagree": 0}, "on_each_pair's_order": {"agree": 1, "disagree": 0}, "mean_difference": -0.42, "mean_absolute_difference_as_percent_of_the_mean_size": 9.1, "mean_absolute_difference_in_changes_between_members_as_percent_of_their_mean_size": 0.0}, "ωB97M-V against r²SCAN+rVV10": {"on_each_member's_sign": {"agree": 2, "disagree": 0}, "on_each_pair's_order": {"agree": 1, "disagree": 0}, "mean_difference": 0.51, "mean_absolute_difference_as_percent_of_the_mean_size": 11.1, "mean_absolute_difference_in_changes_between_members_as_percent_of_their_mean_size": 28.6}, "RPBE against r²SCAN+rVV10": {"on_each_member's_sign": {"agree": 2, "disagree": 0}, "on_each_pair's_order": {"agree": 0, "disagree": 1}, "mean_difference": -3.47, "mean_absolute_difference_as_percent_of_the_mean_size": 75.6, "mean_absolute_difference_in_changes_between_members_as_percent_of_their_mean_size": 814.3}}}, {"quantity": "the energy of the whole removal from this site, in eV", "methods_and_checks": ["A model of a step in thermal atomic layer etching. Materials and reagents are varied systematically, so this pair needn't be a known or workable etch. Each value is the energy of its equation's right side less the left, so a large positive one is a very unfavourable step. What isn't in square brackets is a gas. Each gas is the one written molecule, though some would condense or form dimers, as those of Al and Ga do strongly. Plane-wave PAW DFT, with no zero-point terms. Learned potentials proposed the structures, r²SCAN+rVV10 converged them, and any other method is a single point on those. RPBE has no dispersion term, so can put a state that dispersion binds, as it does a large adsorbed molecule, far too high. This sort missed our check against the temperatures at which chlorosilanes and TiCl₄ begin to etch fluoride powders, which tests only an order. Over 17 cases, the energy of an atom's whole removal from one flat face in r²SCAN+rVV10 put 28 of 38 like pairs (74%) in the measured order, where the mark was 75% and chance gives 50%. Those cases rest on seven slabs, and no other ligand or sort of surface was tested. With two or more ligands on the atom, one search alone can miss a far lower form. "], "members": [{"member": "1", "note": "[surface] + H(Me₂amd) → [vacancy] + LaCl₂(Me₂amd) + HCl.", "r²SCAN+rVV10": 5.09, "HSE06-D3(BJ)": 5.22, "rev-vdW-DF2": 4.63, "RPBE": 2.5, "ωB97M-V": 5.55}, {"member": "2", "note": "[surface] + 2 H(Me₂amd) → [vacancy] + LaCl(Me₂amd)₂ + 2 HCl.", "r²SCAN+rVV10": 5.69, "HSE06-D3(BJ)": 5.8, "rev-vdW-DF2": 5.18, "RPBE": 3.23, "ωB97M-V": 6.11}, {"member": "3", "note": "[surface] + 3 H(Me₂amd) → [vacancy] + La(Me₂amd)₃ + 3 HCl.", "r²SCAN+rVV10": 6.57, "HSE06-D3(BJ)": 6.67, "rev-vdW-DF2": 6.0, "RPBE": 4.23, "ωB97M-V": 6.96}], "agreement": {"margin": 0.03, "all methods but RPBE": {"on_each_member's_sign": {"agree": 3, "disagree": 0}, "on_each_pair's_order": {"agree": 3, "disagree": 0}}, "all methods": {"on_each_member's_sign": {"agree": 3, "disagree": 0}, "on_each_pair's_order": {"agree": 3, "disagree": 0}}, "HSE06-D3(BJ) against r²SCAN+rVV10": {"on_each_member's_sign": {"agree": 3, "disagree": 0}, "on_each_pair's_order": {"agree": 3, "disagree": 0}, "mean_difference": 0.113, "mean_absolute_difference_as_percent_of_the_mean_size": 2.0, "mean_absolute_difference_in_changes_between_members_as_percent_of_their_mean_size": 2.0}, "rev-vdW-DF2 against r²SCAN+rVV10": {"on_each_member's_sign": {"agree": 3, "disagree": 0}, "on_each_pair's_order": {"agree": 3, "disagree": 0}, "mean_difference": -0.513, "mean_absolute_difference_as_percent_of_the_mean_size": 8.9, "mean_absolute_difference_in_changes_between_members_as_percent_of_their_mean_size": 7.4}, "ωB97M-V against r²SCAN+rVV10": {"on_each_member's_sign": {"agree": 3, "disagree": 0}, "on_each_pair's_order": {"agree": 3, "disagree": 0}, "mean_difference": 0.423, "mean_absolute_difference_as_percent_of_the_mean_size": 7.3, "mean_absolute_difference_in_changes_between_members_as_percent_of_their_mean_size": 4.7}, "RPBE against r²SCAN+rVV10": {"on_each_member's_sign": {"agree": 3, "disagree": 0}, "on_each_pair's_order": {"agree": 3, "disagree": 0}, "mean_difference": -2.46, "mean_absolute_difference_as_percent_of_the_mean_size": 42.6, "mean_absolute_difference_in_changes_between_members_as_percent_of_their_mean_size": 16.9}}}, {"quantity": "the energy of the whole removal from the bulk crystal, in eV", "methods_and_checks": ["A model of a step in thermal atomic layer etching. Materials and reagents are varied systematically, so this pair needn't be a known or workable etch. Each value is the energy of its equation's right side less the left, so a large positive one is a very unfavourable step. What isn't in square brackets is a gas. Each gas is the one written molecule, though some would condense or form dimers, as those of Al and Ga do strongly. Plane-wave PAW DFT, with no zero-point terms. Learned potentials proposed the structures, r²SCAN+rVV10 converged them, and any other method is a single point on those. RPBE has no dispersion term, so can put a state that dispersion binds, as it does a large adsorbed molecule, far too high. This sort missed our check against the temperatures at which chlorosilanes and TiCl₄ begin to etch fluoride powders, which tests only an order. Over 17 cases, the energy of an atom's whole removal from one flat face in r²SCAN+rVV10 put 28 of 38 like pairs (74%) in the measured order, where the mark was 75% and chance gives 50%. Those cases rest on seven slabs, and no other ligand or sort of surface was tested. With two or more ligands on the atom, one search alone can miss a far lower form. "], "members": [{"member": "1", "note": "[La's share of the crystal] + H(Me₂amd) → LaCl₂(Me₂amd) + HCl.", "r²SCAN+rVV10": 3.66, "HSE06-D3(BJ)": 3.77, "rev-vdW-DF2": 3.31, "RPBE": 1.79, "ωB97M-V": 3.91}, {"member": "2", "note": "[La's share of the crystal] + 2 H(Me₂amd) → LaCl(Me₂amd)₂ + 2 HCl.", "r²SCAN+rVV10": 4.26, "HSE06-D3(BJ)": 4.35, "rev-vdW-DF2": 3.86, "RPBE": 2.52, "ωB97M-V": 4.47}, {"member": "3", "note": "[La's share of the crystal] + 3 H(Me₂amd) → La(Me₂amd)₃ + 3 HCl.", "r²SCAN+rVV10": 5.14, "HSE06-D3(BJ)": 5.22, "rev-vdW-DF2": 4.68, "RPBE": 3.52, "ωB97M-V": 5.32}], "agreement": {"margin": 0.03, "all methods but RPBE": {"on_each_member's_sign": {"agree": 3, "disagree": 0}, "on_each_pair's_order": {"agree": 3, "disagree": 0}}, "all methods": {"on_each_member's_sign": {"agree": 3, "disagree": 0}, "on_each_pair's_order": {"agree": 3, "disagree": 0}}, "HSE06-D3(BJ) against r²SCAN+rVV10": {"on_each_member's_sign": {"agree": 3, "disagree": 0}, "on_each_pair's_order": {"agree": 3, "disagree": 0}, "mean_difference": 0.0933, "mean_absolute_difference_as_percent_of_the_mean_size": 2.1, "mean_absolute_difference_in_changes_between_members_as_percent_of_their_mean_size": 2.0}, "rev-vdW-DF2 against r²SCAN+rVV10": {"on_each_member's_sign": {"agree": 3, "disagree": 0}, "on_each_pair's_order": {"agree": 3, "disagree": 0}, "mean_difference": -0.403, "mean_absolute_difference_as_percent_of_the_mean_size": 9.3, "mean_absolute_difference_in_changes_between_members_as_percent_of_their_mean_size": 7.4}, "ωB97M-V against r²SCAN+rVV10": {"on_each_member's_sign": {"agree": 3, "disagree": 0}, "on_each_pair's_order": {"agree": 3, "disagree": 0}, "mean_difference": 0.213, "mean_absolute_difference_as_percent_of_the_mean_size": 4.9, "mean_absolute_difference_in_changes_between_members_as_percent_of_their_mean_size": 4.7}, "RPBE against r²SCAN+rVV10": {"on_each_member's_sign": {"agree": 3, "disagree": 0}, "on_each_pair's_order": {"agree": 3, "disagree": 0}, "mean_difference": -1.74, "mean_absolute_difference_as_percent_of_the_mean_size": 40.0, "mean_absolute_difference_in_changes_between_members_as_percent_of_their_mean_size": 16.9}}}]}